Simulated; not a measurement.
{"formula": "La2NiBeI", "space_group": "P-6m2", "property": "plasma frequency and Fermi velocity", "method": {"name": "r²SCAN+rVV10", "program": "The DFT code and BoltzTraP2 26.3.1", "known_error": "In our tests on 28 metals, its plasma frequencies missed the measured ones by 13% in the median and were mostly too high, most of all in the magnets Fe and FeSn, at 1.7 and 2.6 times the measured."}, "notes": ["BoltzTraP2 interpolated the bands from 336 irreducible k-points. The sums over the Fermi surface are at 300 K, without spin–orbit coupling. The plasma frequency is Drude's, unscreened. All electrons are taken to have one mean free path λ, which isn't calculated. Correlations that make electrons heavier are left out.", "These are the figures of the magnetic order that is given, and can change much with that order."], "caution": "The crystal's structure or ground state is in some doubt; see the notes after the results.", "values": {"plasma_frequency_eV": 2.48, "rms_fermi_velocity_1e5_m_per_s": 3.47, "resistivity_times_mean_free_path_1e-16_ohm_m2": 29.5, "lowest_plasma_frequency_eV": 0.5, "highest_plasma_frequency_eV": 3.02, "resistivity_times_mean_free_path_along_best_axis_1e-16_ohm_m2": 20.0, "resistivity_times_mean_free_path_along_worst_axis_1e-16_ohm_m2": 537, "spin_polarisation_of_current_percent": -34}, "structure": {"cell": {"a": 4.087, "c": 8.792}, "sites": [["La", "2g", 0, 0, 0.2068], ["Ni", "1c", "1/3", "2/3", 0], ["Be", "1e", "2/3", "1/3", 0], ["I", "1d", "1/3", "2/3", 0.5]], "relaxed_in": "r²SCAN+rVV10", "starting_structure": "a calculated one, made by putting other elements into a structure from the Materials Project or the Crystallography Open Database and relaxing it with the learned potential PET-OMat"}, "ground_state": {"method": "r²SCAN+rVV10", "program": "dft", "energy_above_hull_meV_per_atom": 0, "magnetic_order": "ferromagnetic", "kind_of_order_is_decided_in_this_method": false}, "notes_on_the_results": {"notes": ["The plasma frequency is 3.02 eV in the ab plane and 0.50 along c, with a root mean square of 2.48.", "The resistivity times λ is 20.0 × 10⁻¹⁶ Ω m² in the ab plane and 537 along c, with a harmonic mean of 29.5.", "The mean plasma frequency is 1.43 eV for the majority spin and 2.03 eV for the minority spin, which add in squares. In these sums the two spins have 0.23 and 0.26 states per eV and atom, with root-mean-square velocities of 2.92 and 3.89 × 10⁵ m/s. With one relaxation time, the current's spin polarisation is 34%, in favour of the minority spin.", "The remaining notes are on the crystal's structure and ground state.", "The magnetic order is undecided, since a rougher run with opposed spins, which are slight within the atomic spheres, ended near or below parallel spins and wasn't followed up. DFT often gives a metal weak moments that the real one lacks, so this one's may not be real."]}, "run_times": {"this_property": ["r²SCAN+rVV10 single point with band energies, 5 runs (5 atoms, 864 k-points, spin-polarised): from 10 s (bands at 76 k-points) to 14 s (bands at 320 k-points) on 16 vCPUs (AMD EPYC), summing to 60 s.", "BoltzTraP2, band interpolation and Boltzmann transport, 3 runs (5 atoms, 6 bands): from 4 s (76 irreducible k-points) to 4 s (336 irreducible k-points) on 4 vCPUs (AMD EPYC), summing to 12 s.", "Together these used 17 vCPU-minutes."]}}